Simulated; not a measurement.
{"defect": "O in place of C", "place": "4.4 Å inside the electrode from interface 1", "stack": "monoclinic HfO₂(001) between TaC(001) electrodes", "series": ["O in place of C, in a stack of monoclinic HfO₂(001) between TaC(001) electrodes, by its depth"], "model": "The clean cell has 310 atoms and an area of 132 Å², with sides of 11.5 and 11.6 Å. It repeats the electrode and the oxide with no vacuum, so it's a shorted capacitor with two interfaces, whose outer planes of metal are 19.3 Å apart. The electrode is 5 atomic planes of rock-salt TaC(001). It's strained by +1.8% and +0.5% in the plane, to fit the oxide, which has r²SCAN's lattice. The oxide has its exact formula, with no further oxygen for the electrode. From interface 1 to 2, its planes of 10 cations have 13, 17, 20, 20, 20, 18 and 12 O atoms before, between and after them. The electrode has drawn O outwards, so that the oxide's outer layers are rebuilt and have O vacancies of their own. The learned potential PET-MAD annealed its faces from 2200 K, with springs that kept the electrode whole and the layers from mixing. r²SCAN took the lowest of 2 such stacks, tried 14 local disturbances on it (none of the last round lowered it by over 0.06 eV), and relaxed its atoms and period. It is one model, and a real interface has many structures. ", "method": "Plane-wave PAW DFT, with waves that fade out about a cutoff of 510 eV and end at 561, a shifted 2×2×1 k-mesh and 0.2 eV of Gaussian smearing, extrapolated to none. The meta-GGA r²SCAN relaxed all the atoms. The screened hybrid HSE06, the meta-GGA LAK and the GGA PBEsol are single points on its structures. Each functional's last run had a search for lower electronic states, and a free spin unless a note says otherwise. A hybrid gives the oxide the widest gap of these, and is the least suited to the metal. The learned potential PET-MAD relaxed 11 starts at this site. r²SCAN relaxed 1 of the resulting forms. Before r²SCAN's lowest form was chosen, another learned potential relaxed 64 distortions of the best so far, which gave no new form to try. The lattice is the clean stack's. Every formation energy includes r²SCAN's step to a 4×4×1 mesh, which is +0.07 eV. The oxide's band edges are its bulk's in the same functional, lined up by the potential at its inner atoms. The cell is neutral, so any charge on the defect comes from the electrodes, whose Fermi level sets it. Every value is for this cell's 7.5 × 10¹³ defects per cm², with no correction to a lone defect. Inside the oxide that density favours smaller charges, lowers a positive defect's levels and raises a negative one's. No value has vibrations or temperature.", "known_errors": "Against 10 measured barriers for electrons, in stacks with stoichiometric interfaces, HSE06 was 1.34 eV off on average (42% of their size), mostly too low. That failed our check, as it did no better between like cases than predicting no change. Against 8 measured barriers for electrons, in stacks with oxidised interfaces, HSE06 was 0.80 eV off on average (25% of their size), mostly too low. That failed our check, as it did no better between like cases than predicting no change. A defect's shift of the barrier had the measured sign in 9 of 9 cases in HSE06, as a median over sites, though 7 of those medians were under 0.1 eV. No formation energy or size of a shift was checked. Where this model's barriers differ from a real gate's, a defect inside the oxide can take another charge there, and its energy differs by about its charge times that. In r²SCAN, doubling the cell's area (at one k-point) lowered the formation energies of charged defects inside the oxide by 0.07 to 0.21 eV in HfO₂ (four cases, averaging 3.5% of their mean size) and by 0.4 to 0.5 eV in SiO₂ (three, 23%). It moved two in amorphous Al₂O₃ by −0.1 and +0.7 eV, the second of which had rebuilt the small cell's glass, and two at an interface by up to 0.06 eV. A harder search, from other random starts, agreed within 0.02 eV in 22 of 23 sampled cases, and lowered one O vacancy in a glass by 1.4 eV (23%). Both used only PET-MAD. Further starts from another learned potential lowered 5 of 50 cases by over 0.1 eV, by a median of 0.4 eV (19%) and up to 4.8, and the method says whether this case had those. No search annealed, so a lower form can still be missed, above all in a glass.", "conventions": "A formation energy exchanges atoms with O₂ molecules and graphite. A solid element has its r²SCAN structure and no spin. Edges and peaks count from the Fermi level, and the near atoms' places from the defect, with z rising through the oxide from interface 1 to 2. The barrier runs from the Fermi level to the oxide's conduction edge. The bands' shift fades towards a far electrode because the two are shorted. The barrier's shift follows that of the bands back to the nearer interface, and a positive one raises the electrode's effective work function.", "the_site_in_the_clean_stack_in_r²SCAN": [{"atom": "C70", "bonds_angstrom": ["Ta 2.20", "Ta 2.21", "Ta 2.25", "Ta 2.25", "Ta 2.25", "Ta 2.27"], "bader_charge": -2.0}], "formation_energy_eV": {"HSE06": -2.33, "LAK": -2.53, "r²SCAN": -2.63, "PBEsol": -2.52}, "shift_of_that_barrier_eV": {"HSE06": 0.0, "LAK": 0.0, "r²SCAN": 0.0, "PBEsol": 0.0}, "agreement_of_the_functionals": {"formation_energy": "the same sign in all, with a spread of 0.30 eV, or 12% of its mean size", "shift_of_the_barrier": "within 0.02 eV of zero in all, with a spread of 0.00 eV"}, "relaxed_structure": {"r²SCAN": {"bonds_angstrom": {"O311": {"Ta50": 2.31, "Ta102": 2.32, "Ta64": 2.32, "Ta77": 2.43, "Ta74": 2.46, "Ta73": 2.51}}, "largest_move_of_a_host_atom_angstrom": {"within 5 Å": 0.19, "beyond": 0.09}, "near_atoms_angstrom": {"O311": [0.0, 0.0, 0.0], "Ta50": [0.13, 0.04, -2.3], "Ta102": [0.07, 0.0, 2.32], "Ta64": [-2.29, -0.42, -0.01], "Ta77": [0.47, -2.38, -0.02], "Ta74": [-0.35, 2.43, -0.02], "Ta73": [2.46, 0.49, -0.04], "C30": [-2.13, -0.4, -2.21], "C82": [-2.14, -0.4, 2.22], "C54": [-2.56, 1.8, 0.0], "C59": [-1.71, -2.63, 0.02], "C92": [-0.35, 2.24, 2.18], "C99": [0.48, -2.18, 2.22], "C47": [0.47, -2.19, -2.22], "C91": [2.26, 0.46, 2.19], "C40": [-0.34, 2.26, -2.25], "C69": [2.69, -1.74, -0.02]}}}, "electrons": {"HSE06": {"bader_charges": {"O311": -1.47, "Ta50": 1.97, "Ta102": 1.97, "Ta64": 2.06, "Ta77": 2.02, "Ta74": 1.99, "Ta73": 1.97}, "their_changes_from_the_clean_stack": {"Ta50": 0.0, "Ta102": 0.0, "Ta64": 0.01, "Ta77": -0.02, "Ta74": -0.03, "Ta73": -0.05}, "spin_on_the_near_atoms_muB": 0.0, "shift_of_the_oxide's_bands_eV_by_distance_from_that_interface": {"5 Å": 0.0, "7 Å": 0.0, "10 Å": 0.0, "13 Å": 0.01, "15 Å": 0.01}}, "LAK": {"bader_charges": {"O311": -1.47, "Ta50": 2.1, "Ta102": 2.11, "Ta64": 2.19, "Ta77": 2.15, "Ta74": 2.12, "Ta73": 2.11}, "their_changes_from_the_clean_stack": {"Ta50": -0.03, "Ta102": -0.02, "Ta64": -0.01, "Ta77": -0.04, "Ta74": -0.05, "Ta73": -0.07}, "spin_on_the_near_atoms_muB": 0.0, "shift_of_the_oxide's_bands_eV_by_distance_from_that_interface": {"5 Å": 0.0, "7 Å": 0.0, "10 Å": 0.0, "13 Å": 0.0, "15 Å": 0.01}}, "r²SCAN": {"bader_charges": {"O311": -1.45, "Ta50": 1.95, "Ta102": 1.96, "Ta64": 2.04, "Ta77": 2.0, "Ta74": 1.97, "Ta73": 1.96}, "their_changes_from_the_clean_stack": {"Ta50": -0.01, "Ta102": -0.01, "Ta64": 0.01, "Ta77": -0.02, "Ta74": -0.04, "Ta73": -0.05}, "spin_on_the_near_atoms_muB": 0.0, "shift_of_the_oxide's_bands_eV_by_distance_from_that_interface": {"5 Å": 0.0, "7 Å": 0.0, "10 Å": 0.0, "13 Å": 0.0, "15 Å": 0.01}}, "PBEsol": {"bader_charges": {"O311": -1.39, "Ta50": 1.82, "Ta102": 1.83, "Ta64": 1.89, "Ta77": 1.86, "Ta74": 1.84, "Ta73": 1.82}, "their_changes_from_the_clean_stack": {"Ta50": 0.0, "Ta102": 0.01, "Ta64": 0.01, "Ta77": -0.01, "Ta74": -0.03, "Ta73": -0.04}, "spin_on_the_near_atoms_muB": 0.0, "shift_of_the_oxide's_bands_eV_by_distance_from_that_interface": {"5 Å": 0.0, "7 Å": 0.0, "10 Å": 0.0, "13 Å": 0.0, "15 Å": 0.01}}}, "run_times": ["search of the defect's forms with the learned potential PET-MAD (310 atoms): 170 s on 16 vCPUs (AMD EPYC).", "relaxation with r²SCAN, 2 runs (310 atoms): 148 to 599 s each on 32 vCPUs (AMD EPYC, Intel Xeon).", "single point with r²SCAN, 4 runs (310 atoms): 501 to 1,684 s each on 32 vCPUs (AMD EPYC, Intel Xeon).", "relaxations with a learned potential, and not DFT (310 atoms): 8 s on one shared H100.", "single point with HSE06, 2 runs (310 atoms): 305 to 329 s each on one H200.", "single point with LAK, 2 runs (310 atoms): 1,358 to 2,013 s each on 32 vCPUs (AMD EPYC, Intel Xeon).", "single point with PBEsol, 2 runs (310 atoms): 970 to 994 s each on 32 vCPUs (AMD EPYC)."]}